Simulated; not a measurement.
{"formula": "BaPuBr4", "space_group": "C2/c", "property": "relaxed structure and formation energy", "method": {"name": "r²SCAN+rVV10", "program": "dft", "known_error": "On compounds of Pa to Cm in our tests, with or without rVV10, it missed over 50 measured formation enthalpies by 0.07 to 0.08 eV per atom and 147 volumes by 2.2% on average."}, "notes": ["A learned potential took the relaxation's first steps, and DFT finished it. No distortion of lower symmetry was looked for, except any that an order of spins or orbitals brings, so the crystal may be unstable against one.", "The values with spin–orbit coupling rest on a further run, with no atom moved and the spins started along c. All the others leave it out. With Pa to Cm we haven't tested the coupling's effect on the formation energy against measurement, and it can differ much between functionals and between programs.", "The hull is built from a list of measured and predicted phases of these elements, in the same method. Most of those were relaxed by a learned potential and then loosely by DFT, which in a few left the potential's cell as it was.", "In our tests the cohesive energies of Th to Cm missed by up to 1 eV per atom.", "The density takes Pu's mass number as 244.", "A label such as Br1 counts that element's sites, in the structure's order.", "The formation energy is relative to bcc Ba, distorted δ-Pu (not its usual form, antiferromagnetic in r²SCAN+rVV10, unlike the real metal) and solid Br₂.", "Our list of phases has no other structure of this formula, so none was compared.", "A partly filled 5f shell has several states in r²SCAN, and a calculation can end in one that is up to 0.1 eV per atom above the lowest, with another gap and another ranking of the magnetic orders. In our tests, r²SCAN put plutonium's dihalides, Pu₂Cl₅ and Pu₂Br₅ 50 to 150 meV per atom below mixtures of the metal and the trihalide. That is doubtful, since a study of the phase diagram of Pu and PuCl₃ found no lower chloride (Los Alamos report LADC-5728).", "The moments on plutonium are the spins alone, without the orbital moment, which opposes the spin and is usually as large or larger. The real moments on plutonium, and their order, may be quite different, or they may vanish. With five 5f electrons plutonium's real moment is about 1 μB at most, and with six it is zero, so a larger spin here doesn't mean a larger real moment.", "Plutonium has no stable isotope, so this crystal is radioactive.", "Its two gaps alone don't show whether spin–orbit coupling has inverted the bands.", "With spin–orbit coupling a gap in r²SCAN+rVV10 is usually too narrow, unless the bands are inverted, so it needn't be nearer the real one than the gap without.", "r²SCAN+rVV10 can choose the wrong magnetic order, or give one to a crystal that really has none."], "caution": "Some of these results are doubtful; see the notes after them.", "values": {"formation_energy_eV_per_atom": -2.218, "energy_above_hull_meV_per_atom": 0, "cohesive_energy_eV_per_atom": 4.19, "band_gap_eV": 0.58, "gap_is_direct": true, "least_direct_gap_eV": 0.58, "density_g_per_cm3": 5.93, "volume_Å3_per_atom": 32.74, "magnetic_order": "ferromagnetic", "kind_of_order_is_decided_in_this_method": false, "net_moment_μB_per_formula_unit": 6.0, "formation_energy_with_spin_orbit_eV_per_atom": -2.166, "band_gap_with_spin_orbit_eV": 0.27, "dimensions_of_bonding": 3, "is_polar": false, "nearest_neighbours_Å": {"Pu–Br": 3.09, "Ba–Br": 3.28}, "neighbours": {"Ba": "8 Br at 3.28 to 3.34 Å", "Pu": "8 Br at 3.09 to 3.12 Å and 2 Pu at 3.43 Å [PuBr₈ square antiprism]", "Br1": "2 Pu at 3.11 and 3.12 Å and 2 Ba at 3.29 and 3.31 Å", "Br2": "2 Pu at 3.09 and 3.10 Å and 2 Ba at 3.28 and 3.34 Å"}, "lowest_mixture_of_other_formulas": [{"formula": "BaBr2", "space_group": "Pnma", "share_of_atoms": 0.5, "formation_energy_eV_per_atom": -2.556, "structure_is_from": "the Materials Project"}, {"formula": "Pu3Br7", "space_group": "P6_3mc", "share_of_atoms": 0.476, "formation_energy_eV_per_atom": -1.907, "structure_is_from": "Alexandria"}, {"formula": "Pu", "share_of_atoms": 0.024}], "energy_above_that_mixture_meV_per_atom": -32}, "structure": {"cell": {"a": 9.59, "b": 13.99, "c": 6.867, "beta": 121.48}, "sites": [["Ba", "4e", 0, 0.1364, 0.25], ["Pu", "4e", 0, 0.5005, 0.25], ["Br", "8f", 0.1128, 0.326, 0.5827], ["Br", "8f", 0.2036, 0.0625, 0.782]], "relaxed_in": "r²SCAN+rVV10", "before_relaxation": {"source": "a calculated one from the Alexandria database", "space_group": "C2/c", "cell": {"a": 9.748, "b": 14.239, "c": 6.948, "beta": 121.71}, "sites": [["Ba", "4e", 0, 0.1367, 0.25], ["Pu", "4e", 0, 0.5009, 0.25], ["Br", "8f", 0.1131, 0.3291, 0.5797], ["Br", "8f", 0.2061, 0.0611, 0.7813]]}}, "notes_on_the_results": {"notes": ["Through its 8 Br, Ba shares faces with 2 Pu, edges with 4 Ba and 3 Pu, and corners with 4 Pu. Through its 8 Br, Pu shares faces with 2 Ba and 2 Pu, edges with 3 Ba, and corners with 4 Ba.", "The magnetic order is undecided, since the lowest states are too close to rank with confidence.", "The band gap is direct, at the zone-boundary point k = (0.5, 0.5, 0). Both edges of the gap belong to the majority spin. The conduction bands are as low at the zone-boundary point k = (0, 1, 0), to within 0.01 eV. r²SCAN puts the filled 5f levels of plutonium too high and the empty ones too low, so the real gap may be much wider than r²SCAN's, as it was by 1.5 to 2 eV in our tests of three dioxides. Here k is in the reciprocal axes of the conventional cell."]}, "run_times": {"relaxation_and_ground_state": ["The learned potential PET-OMat, first guess at the structure, which DFT may not use (12 atoms): 10 s on 4 vCPUs (AMD EPYC).", "r²SCAN+rVV10 single point, 5 runs (12 atoms, 36 k-points, spin-polarised): from 5.4 min (light settings) to 13 min on 4 vCPUs (Intel Xeon), summing to 46 min.", "r²SCAN+rVV10 single point, 11 runs (spin-polarised): from 74 s (24 atoms, 18 k-points, light settings) to 16 min (24 atoms, 64 k-points) on 16 vCPUs, summing to 56 min.", "r²SCAN+rVV10 relaxation (12 atoms, 48 k-points, spin-polarised, 5 steps): 5.2 min on 16 vCPUs (Intel Xeon).", "r²SCAN+rVV10 single point with band energies, 3 runs (12 atoms, spin-polarised): from 2.2 min (36 k-points, bands at 16 k-points) to 10 min (128 k-points, bands at 38 k-points) on 16 vCPUs (Intel Xeon), summing to 19 min.", "r²SCAN+rVV10+SOC single point with band energies, 2 runs (12 atoms, 36 k-points): 9.0 min (bands at 16 k-points) and 12 min (with a search for the band edges over many further k-points) on 16 vCPUs (Intel Xeon).", "Together these used 30 vCPU-hours."]}}